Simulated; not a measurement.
{"formula": "La2RhIrGe4", "space_group": "Amm2", "property": "Mössbauer parameters", "of": {"nucleus": "193Ir"}, "method": {"name": "r²SCAN", "program": "dft", "known_error": "These runs use's own PAW data, which differ from the ground state's."}, "notes": ["Spin–orbit coupling is left out, which can move the gradients at and beside Ir. In our tests it moved some heavy elements' by next to nothing, and Bi's in Bi₂Se₃ by over half.", "Where the asymmetry is near 1, the signs and Vzz's axis say little."], "structure": {"cell": {"a": 4.375, "b": 4.405, "c": 17.252}, "sites": [["La", "2a", 0, 0, 0], ["La", "2b", 0.5, 0, 0.2175], ["Rh", "2a", 0, 0, 0.7895], ["Ir", "2b", 0.5, 0, 0.4284], ["Ge", "2a", 0, 0, 0.3584], ["Ge", "2a", 0, 0, 0.6497], ["Ge", "2b", 0.5, 0, 0.5679], ["Ge", "2b", 0.5, 0, 0.858]], "relaxed_in": "r²SCAN", "starting_structure": "a calculated one from the Open Quantum Materials Database"}, "values": {"sites": {"Ir": {"isomer_shift_mm_per_s": 0.41, "quadrupole_splitting_mm_per_s": 0.67, "Vzz_1e21_V_per_m2": 3.81, "asymmetry": 0.94, "Vzz_axis": "along b"}}}, "ground_state": {"method": "r²SCAN", "program": "dft", "energy_above_hull_meV_per_atom": 1, "magnetic_order": "none"}, "notes_on_the_results": {"notes": ["The parameters are for atoms at rest. Velocities are for the γ ray of 73 keV. The splitting has the sign of eQVzz, for the ground level's tabulated quadrupole moment Q of +751 mb (Stone, IAEA, INDC(NDS)-0833, 2021).", "At Ir, a coarser mesh of k-points changes the quadrupole splitting by 0.06 mm/s.", "By Löwdin's projections in the DFT code, Ir's d orbitals hold 8.08 electrons, and dxy + dx²−y² − (dxz + dyz)/2 − dz² is +0.03, with z along the axis of Vzz. These counts move charge from anions to cations, so they compare only between sites with like neighbours, and to about 0.03 electron. A positive imbalance makes Vzz more positive, but uneven p orbitals, which aren't counted, often outweigh it.", "The isomer shift is against Ir metal, from the density at the nucleus by a straight line that is fitted to the measured shifts of 7 sites. So few sites make the known error itself unsure, and five of them are complex ions, which we calculated in salts of our own choice."]}, "run_times": {"this_property": ["r²SCAN single point with electric field gradients (8 atoms, 2,560 k-points): 2.7 min on 4 vCPUs (Intel Xeon).", "r²SCAN single point with electric field gradients on a coarser k-mesh as a check (8 atoms, 1,188 k-points): 70 s on 4 vCPUs (Intel Xeon).", "r²SCAN single point (8 atoms, 512 k-points): 54 s on 4 vCPUs (AMD EPYC).", "Together these used 19 vCPU-minutes."]}}